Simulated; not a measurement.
{"formula": "C7H6N2O3S2", "space_group": "C2/c", "property": "electric field gradients and quadrupole couplings", "method": {"name": "r²SCAN+rVV10", "program": "dft", "known_error": "In our tests on 74 crystals, 83 quadrupole couplings of various elements lay typically 10% from the measured ones, and within 25% four times in five, though small ones can be far off."}, "notes": ["The gradients are for atoms at rest. Vzz is the tensor's principal value of largest size. A coupling is the size of eQVzz/h, for the isotope's tabulated quadrupole moment Q (Stone, IAEA, INDC(NDS)-0833, 2021). A site's number counts its element's sites in the structure's order.", "Our tests had no ²H, and no ¹⁴N in a molecule. Where water or a CH₃, NH₃ or NH₄ group turns, a measured coupling is an average, and can be far smaller.", "The remaining notes are on the crystal's structure and ground state.", "In a crystal of molecules, the gap in r²SCAN+rVV10 was typically 35 to 45% narrower than by G₀W₀ in our tests."], "caution": "Some of these results are doubtful; see the notes after them.", "structure": {"cell": {"a": 18.715, "b": 8.115, "c": 12.526, "beta": 121.06}, "sites": [["C", "8f", 0.0016, 0.0222, 0.3769], ["C", "8f", 0.0103, 0.3195, 0.1228], ["C", "8f", 0.0471, 0.1648, 0.1516], ["C", "8f", 0.0763, 0.326, 0.4372], ["C", "8f", 0.0881, 0.0297, 0.4413], ["C", "8f", 0.1252, 0.1838, 0.4716], ["C", "8f", 0.1287, 0.0924, 0.7321], ["H", "8f", 0.0185, 0.2321, 0.6571], ["H", "8f", 0.0476, 0.4304, 0.149], ["H", "8f", 0.125, 0.0817, 0.9636], ["H", "8f", 0.1703, 0.3224, 0.803], ["H", "8f", 0.1925, 0.1927, 0.5182], ["H", "8f", 0.2465, 0.1706, 0.8372], ["O", "8f", 0.0641, 0.362, 0.8856], ["O", "8f", 0.1637, 0.4481, 0.0991], ["O", "8f", 0.1913, 0.502, 0.9319], ["N", "8f", 0.0464, 0.1185, 0.6691], ["N", "8f", 0.1852, 0.2077, 0.7875], ["S", "8f", 0.1278, 0.4818, 0.9656], ["S", "8f", 0.1532, 0.1148, 0.2326]], "relaxed_in": "r²SCAN+rVV10", "starting_structure": "a measured one from the Crystallography Open Database"}, "values": {"sites": {"C1": {"Vzz_1e21_V_per_m2": -2.68, "asymmetry": 0.02}, "C2": {"Vzz_1e21_V_per_m2": 2.64, "asymmetry": 0.4}, "C3": {"Vzz_1e21_V_per_m2": -2.21, "asymmetry": 0.52}, "C4": {"Vzz_1e21_V_per_m2": -1.76, "asymmetry": 0.4}, "C5": {"Vzz_1e21_V_per_m2": 2.21, "asymmetry": 0.43}, "C6": {"Vzz_1e21_V_per_m2": 3.09, "asymmetry": 0.22}, "C7": {"Vzz_1e21_V_per_m2": 1.86, "asymmetry": 0.65}, "H1": {"Vzz_1e21_V_per_m2": 2.74, "asymmetry": 0.18, "isotope": "2H", "quadrupole_coupling_size_MHz": 0.189, "highest_NQR_line_MHz": 0.151}, "H2": {"Vzz_1e21_V_per_m2": 2.88, "asymmetry": 0.06, "isotope": "2H", "quadrupole_coupling_size_MHz": 0.199, "highest_NQR_line_MHz": 0.153}, "H3": {"Vzz_1e21_V_per_m2": 2.86, "asymmetry": 0.05, "isotope": "2H", "quadrupole_coupling_size_MHz": 0.198, "highest_NQR_line_MHz": 0.151}, "H4": {"Vzz_1e21_V_per_m2": 3.28, "asymmetry": 0.17, "isotope": "2H", "quadrupole_coupling_size_MHz": 0.227, "highest_NQR_line_MHz": 0.18}, "H5": {"Vzz_1e21_V_per_m2": 2.8, "asymmetry": 0.05, "isotope": "2H", "quadrupole_coupling_size_MHz": 0.193, "highest_NQR_line_MHz": 0.148}, "H6": {"Vzz_1e21_V_per_m2": 2.78, "asymmetry": 0.19, "isotope": "2H", "quadrupole_coupling_size_MHz": 0.192, "highest_NQR_line_MHz": 0.154}, "O1": {"Vzz_1e21_V_per_m2": 12.5, "asymmetry": 0.15, "isotope": "17O", "quadrupole_coupling_size_MHz": 7.75, "highest_NQR_line_MHz": 2.32}, "O2": {"Vzz_1e21_V_per_m2": 12.3, "asymmetry": 0.18, "isotope": "17O", "quadrupole_coupling_size_MHz": 7.59, "highest_NQR_line_MHz": 2.26}, "O3": {"Vzz_1e21_V_per_m2": 12.2, "asymmetry": 0.12, "isotope": "17O", "quadrupole_coupling_size_MHz": 7.53, "highest_NQR_line_MHz": 2.25}, "N1": {"Vzz_1e21_V_per_m2": -6.18, "asymmetry": 0.54, "Vzz_axis": "at 89° to the line to its nearest atom, an H", "isotope": "14N", "quadrupole_coupling_size_MHz": 3.05, "highest_NQR_line_MHz": 2.7}, "N2": {"Vzz_1e21_V_per_m2": -6.35, "asymmetry": 0.62, "Vzz_axis": "at 86° to the line to its nearest atom, an H", "isotope": "14N", "quadrupole_coupling_size_MHz": 3.14, "highest_NQR_line_MHz": 2.84}, "S1": {"Vzz_1e21_V_per_m2": -0.94, "asymmetry": 0.92, "isotope": "33S", "quadrupole_coupling_size_MHz": 1.57, "highest_NQR_line_MHz": 0.89}, "S2": {"Vzz_1e21_V_per_m2": 20.0, "asymmetry": 0.97, "isotope": "33S", "quadrupole_coupling_size_MHz": 33.6, "highest_NQR_line_MHz": 19.3}}}, "ground_state": {"method": "r²SCAN+rVV10", "program": "dft", "energy_above_hull_meV_per_atom": 180, "magnetic_order": "none"}, "notes_on_the_results": {"notes": ["By Löwdin's projections, N1's p orbital along the axis of Vzz holds 1.54 electrons, and the two across it 1.24 each on average; N2's p orbital along the axis of Vzz holds 1.59 electrons, and the two across it 1.30 each on average. These counts move charge from anions to cations, so they compare only between sites with like neighbours, and to about 0.03 electron. In our tests such counts followed large changes of a gradient, but not always those of about 10%.", "Where the asymmetry is near 1, Vzz's sign and axis say little.", "The remaining notes are on the crystal's structure and ground state.", "Its volume ends 5% smaller than in the measured structure from which it began. The calculation leaves out thermal and zero-point expansion."]}, "run_times": {"this_property": ["r²SCAN+rVV10 single point with electric field gradients (80 atoms, 60 k-points): 50 s on 16 vCPUs (Intel Xeon).", "r²SCAN+rVV10 single point (80 atoms, 60 k-points): 63 s on 16 vCPUs (Intel Xeon).", "Together these used 30 vCPU-minutes."]}}